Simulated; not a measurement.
{"formula": "K2PdO2", "space_group": "Immm", "property": "electric field gradients and quadrupole couplings", "method": {"name": "r²SCAN", "program": "dft", "known_error": "In our tests on 74 crystals, 83 quadrupole couplings of various elements lay typically 10% from the measured ones, and within 25% four times in five, though small ones can be far off."}, "notes": ["The gradients are for atoms at rest. Vzz is the tensor's principal value of largest size. A coupling is the size of eQVzz/h, for the isotope's tabulated quadrupole moment Q (Stone, IAEA, INDC(NDS)-0833, 2021).", "The remaining notes are on the crystal's structure and ground state.", "In our tests on compounds of Rh, Ir, Pd, Pt or Au with oxygen or a halogen, the gap in r²SCAN was typically 30 to 50% narrower than HSE06's, which may itself be too wide."], "caution": "Some of these results are doubtful; see the notes after them.", "values": {"sites": {"K": {"Vzz_1e21_V_per_m2": 1.58, "asymmetry": 0.42, "Vzz_axis": "along a", "isotope": "39K", "quadrupole_coupling_size_MHz": 2.3, "highest_NQR_line_MHz": 1.19}, "Pd": {"Vzz_1e21_V_per_m2": null}, "O": {"Vzz_1e21_V_per_m2": -8.3, "asymmetry": 0.6, "isotope": "17O", "quadrupole_coupling_size_MHz": 5.14, "highest_NQR_line_MHz": 1.45}}}, "structure": {"cell": {"a": 3.133, "b": 6.045, "c": 8.5}, "sites": [["K", "4i", 0, 0, 0.3245], ["Pd", "2b", 0, 0.5, 0.5], ["O", "4g", 0, 0.2208, 0]], "relaxed_in": "r²SCAN", "starting_structure": "a calculated one from the Materials Project"}, "ground_state": {"method": "r²SCAN", "program": "dft", "energy_above_hull_meV_per_atom": 0, "magnetic_order": "none"}, "notes_on_the_results": {"notes": ["In 10²¹ V/m², Vzz comes out as +5.5 (asymmetry 0.81) at Pd. That isn't given as a value, since it's what is left of large parts that cancel, on which our codes have disagreed.", "Where the asymmetry is near 1, Vzz's sign and axis say little."]}, "run_times": {"this_property": ["r²SCAN single point with electric field gradients (5 atoms, 576 k-points): 6 s on 4 vCPUs (AMD EPYC)."]}}